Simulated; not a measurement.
{"formula": "SrHfV2O8", "space_group": "C2/m", "property": "phonon spectrum", "method": {"name": "harmonic phonons by finite displacements in r²SCAN", "program": "Our DFT code for the forces and phonopy 4.13 for the interpolation, with our own scripts for the force constants and sums", "known_error": "In our tests of r²SCAN, 11 of 136 crystals with a measured structure had an imaginary mode, and in 7 crystals whose lowest mode was at 20i to 73i cm⁻¹, VASP's lay within 9 cm⁻¹ of it."}, "notes": ["The force constants are from frozen waves at 6 distinct wavevectors, on a superlattice that is at least 10 Å across.", "The LO–TO splitting is from Born charges and ε∞ found by perturbation theory in our DFT code with r²SCAN.", "The optical frequencies at Γ are without the shift of the longitudinal modes.", "The zone's boundary is listed only where a wave doubles the cell.", "The dispersion's lines are in the reciprocal axes of the conventional cell, and run from Γ up to the wave that doubles the primitive cell. A point with * is interpolated, which is least sure for the lowest branches, and can make a real mode imaginary. At ζ = 0 the longitudinal modes have their shift for that direction. A mode with * that lies below the lowest calculated one may be the interpolation's own error.", "A negative frequency is an imaginary one.", "Wavevectors q are in the reciprocal axes of the conventional cell.", "The values leave out spin–orbit coupling.", "The remaining notes are on the crystal's structure and ground state.", "In our tests on thirteen oxides of pentavalent V, the gap in r²SCAN was from 13% narrower than the measured one to 30% wider, and more often wider."], "caution": "Some of these results are doubtful; see the notes after them.", "values": {"has_imaginary_modes": true, "most_imaginary_frequency_cm-1": -34, "most_imaginary_at": "q = (1, 0, 1/2)", "highest_frequency_cm-1": 1003, "optical_frequencies_at_gamma_cm-1": [35, 83, 107, 115, 126, 131, 174, 182, 183, 187, 194, 222, 247, 295, 324, 326, 332, 364, 371, 379, 394, 419, 427, 440, 473, 703, 731, 753, 790, 852, 938, 941, 973], "highest_longitudinal_frequency_at_gamma_cm-1": 995, "frequencies_at_zone_boundary_cm-1": {"q = (1, 0, 1/2)": [-34, 50, 51, 101, 111, 117, 119, 132, 153, 158, 187, 193, 196, 198, 226, 245, 284, 288, 314, 337, 350, 352, 388, 394, 425, 443, 444, 493, 714, 743, 799, 862, 879, 936, 941, 985], "q = (0, 0, 1/2)": [-24, 43, 57, 76, 76, 106, 117, 120, 144, 167, 179, 191, 194, 195, 213, 241, 315, 319, 333, 350, 360, 374, 375, 394, 424, 437, 451, 469, 705, 729, 757, 786, 921, 940, 974, 983], "q = (1/2, 1/2, 0)": [-21, 53, 60, 86, 105, 108, 136, 139, 145, 163, 181, 185, 205, 228, 253, 274, 284, 284, 308, 314, 344, 348, 388, 399, 411, 437, 453, 496, 740, 759, 764, 866, 878, 940, 944, 977], "q = (1, 0, 0)": [7, 22, 69, 83, 108, 109, 120, 128, 155, 166, 178, 195, 198, 208, 234, 240, 283, 289, 311, 338, 341, 365, 372, 404, 424, 430, 439, 511, 712, 745, 799, 870, 871, 919, 952, 994], "q = (1/2, 1/2, 1/2)": [53, 55, 82, 85, 104, 113, 127, 139, 147, 156, 181, 186, 202, 229, 250, 275, 281, 292, 303, 318, 349, 353, 374, 390, 421, 442, 452, 485, 741, 762, 772, 857, 866, 936, 958, 973]}, "dispersion_cm-1": {"(ζ, 0, 0)": {"ζ = 0": [0, 0, 0, 35, 84, 107, 115, 126, 131, 174, 183, 187, 191, 222, 237, 247, 303, 324, 326, 333, 364, 379, 387, 394, 419, 440, 446, 473, 703, 731, 790, 838, 879, 941, 973, 991], "ζ = 1/3*": [-7, 23, 34, 42, 84, 116, 119, 126, 131, 167, 178, 193, 197, 226, 231, 240, 292, 310, 322, 335, 367, 370, 381, 401, 423, 439, 444, 481, 705, 735, 791, 846, 879, 930, 964, 1000], "ζ = 1/2*": [6, 33, 49, 54, 83, 116, 126, 127, 133, 168, 173, 197, 205, 223, 227, 236, 285, 301, 319, 336, 361, 368, 379, 403, 425, 439, 439, 491, 707, 739, 793, 854, 878, 923, 959, 1001], "ζ = 1": [7, 22, 69, 83, 108, 109, 120, 128, 155, 166, 178, 195, 198, 208, 234, 240, 283, 289, 311, 338, 341, 365, 372, 404, 424, 430, 439, 511, 712, 745, 799, 870, 871, 919, 952, 994]}, "(0, ζ, 0)": {"ζ = 0": [0, 0, 0, 44, 83, 115, 115, 126, 131, 174, 182, 183, 194, 194, 247, 274, 295, 324, 332, 334, 364, 371, 379, 394, 427, 435, 440, 473, 731, 753, 790, 852, 903, 938, 941, 973], "ζ = 1/2*": [25, 54, 83, 92, 97, 115, 125, 132, 164, 166, 173, 186, 204, 219, 255, 275, 285, 287, 306, 327, 339, 349, 367, 408, 411, 445, 447, 494, 739, 754, 783, 856, 889, 937, 946, 969], "ζ = 3/4*": [-35, 50, 82, 93, 103, 105, 122, 140, 152, 177, 178, 188, 196, 216, 246, 250, 286, 286, 313, 334, 337, 352, 369, 407, 417, 435, 445, 507, 721, 750, 795, 864, 875, 927, 946, 986], "ζ = 1": [7, 22, 69, 83, 108, 109, 120, 128, 155, 166, 178, 195, 198, 208, 234, 240, 283, 289, 311, 338, 341, 365, 372, 404, 424, 430, 439, 511, 712, 745, 799, 870, 871, 919, 952, 994]}, "(0, 0, ζ)": {"ζ = 0": [0, 0, 0, 35, 86, 107, 115, 131, 139, 174, 183, 183, 187, 207, 222, 247, 314, 324, 326, 339, 364, 376, 379, 394, 419, 440, 447, 473, 703, 731, 754, 790, 921, 941, 973, 984], "ζ = 1/4*": [14, 28, 39, 52, 82, 107, 115, 125, 143, 175, 176, 187, 191, 201, 218, 244, 315, 321, 329, 345, 363, 375, 377, 394, 421, 439, 449, 471, 704, 730, 755, 788, 921, 941, 974, 983], "ζ = 1/2": [-24, 43, 57, 76, 76, 106, 117, 120, 144, 167, 179, 191, 194, 195, 213, 241, 315, 319, 333, 350, 360, 374, 375, 394, 424, 437, 451, 469, 705, 729, 757, 786, 921, 940, 974, 983]}}, "density_of_states": {"bin_width_cm-1": 100, "percent_of_modes": [12, 22, 14, 17, 12, 0, 0, 9, 5, 9, 0], "percent_imaginary": 0.6}, "mean_frequency_cm-1": null, "zero_point_energy_meV_per_atom": null, "vibrational_entropy_J_per_K_mol_atoms": null, "isochoric_heat_capacity_J_per_K_mol_atoms": null}, "structure": {"cell": {"a": 8.736, "b": 5.731, "c": 7.344, "beta": 91.18}, "sites": [["Sr", "2a", 0, 0, 0], ["Hf", "2c", 0, 0, 0.5], ["V", "4i", 0.366, 0, 0.7265], ["O", "4i", 0.2307, 0, 0.5578], ["O", "4i", 0.2875, 0, 0.9281], ["O", "8j", 0.025, 0.2449, 0.293]], "relaxed_in": "r²SCAN", "starting_structure": "a calculated one, made by putting other elements into a structure from the Materials Project or the Crystallography Open Database and relaxing it with the learned potential PET-OMat"}, "ground_state": {"method": "r²SCAN", "program": "our DFT code", "energy_above_hull_meV_per_atom": 1, "magnetic_order": "none"}, "notes_on_the_results": {"notes": ["There are imaginary modes at 3 of the 6 wavevectors that were calculated. The lowest calculated mode is 34i cm⁻¹ at q = (1, 0, 1/2). It has 69% of its kinetic energy on Sr and 27% on O, and moves the atoms mostly along b. Sr moves furthest. So the crystal would distort at 0 K, unless zero-point motion prevents it. Heat can make such a structure stable, which harmonic phonons can't show.", "The sums over the modes don't count as values, since they need every mode to be real. With every imaginary mode, which is 0.6% of all, taken as a real one of the same size, the sums over the zone give a mean frequency of 379 cm⁻¹, a zero-point energy of 70.5 meV per atom, and at 298 K an entropy of 22.3 and a heat capacity of 18.5 J/(K·mol of atoms). The lowest gap in the spectrum runs from 511 to 703 cm⁻¹."]}, "run_times": {"this_property": ["Our DFT code, r²SCAN single point, 27 runs (12 atoms, 128 k-points): 17 to 32 s each on 4 vCPUs (AMD EPYC), summing to 13 min.", "Our DFT code, r²SCAN single point, 74 runs (24 atoms, 64 k-points): 13 to 21 s each on 16 vCPUs (AMD EPYC), summing to 22 min.", "Our DFT code, r²SCAN DFPT permittivity and Born charges with their ground state (12 atoms, 48 k-points, further k-points of its own for the field's response): 15 s on 16 vCPUs (AMD EPYC).", "phonopy, phonon spectrum and thermal properties from given force constants (12 atoms): 4 s on 4 vCPUs (AMD EPYC).", "phonopy, phonon density of states from given force constants (12 atoms): 2 s on 4 vCPUs (AMD EPYC).", "phonopy, phonon dispersion from given force constants (12 atoms): 2 s on 4 vCPUs (AMD EPYC).", "Together these used 6.8 vCPU-hours."]}}